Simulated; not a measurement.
{"formula": "Pd3Sb", "space_group": "Pmmn", "property": "plasma frequency and Fermi velocity", "method": {"name": "r²SCAN", "program": "The DFT code and BoltzTraP2 26.3.1", "known_error": "In our tests on 28 metals, its plasma frequencies missed the measured ones by 13% in the median and were mostly too high, most of all in the magnets Fe and FeSn, at 1.7 and 2.6 times the measured."}, "notes": ["BoltzTraP2 interpolated the bands from 678 irreducible k-points. The sums over the Fermi surface are at 300 K, without spin–orbit coupling. The plasma frequency is Drude's, unscreened. All electrons are taken to have one mean free path λ, which isn't calculated. Correlations that make electrons heavier are left out."], "values": {"plasma_frequency_eV": 5.25, "rms_fermi_velocity_1e5_m_per_s": 5.73, "resistivity_times_mean_free_path_1e-16_ohm_m2": 11.6, "lowest_plasma_frequency_eV": 4.0, "highest_plasma_frequency_eV": 6.28, "resistivity_times_mean_free_path_along_best_axis_1e-16_ohm_m2": 8.37, "resistivity_times_mean_free_path_along_worst_axis_1e-16_ohm_m2": 17.7}, "structure": {"origin_choice": 2, "cell": {"a": 4.625, "b": 5.725, "c": 4.903}, "sites": [["Pd", "2a", 0.25, 0.25, 0.1706], ["Pd", "4e", 0.25, 0.0005, 0.6766], ["Sb", "2b", 0.25, 0.75, 0.192]], "relaxed_in": "r²SCAN", "starting_structure": "a calculated one from the Alexandria database"}, "ground_state": {"method": "r²SCAN", "program": "dft", "energy_above_hull_meV_per_atom": 40, "magnetic_order": "none"}, "notes_on_the_results": {"notes": ["The plasma frequency is 6.28 eV along a, 5.22 along c and 4.00 along b, with a root mean square of 5.25. On their own k-mesh, these sums have 0.52 states per eV and atom at the Fermi level.", "The resistivity times λ is 8.37 × 10⁻¹⁶ Ω m² along a, 12.0 along c and 17.7 along b, with a harmonic mean of 11.6."]}, "run_times": {"this_property": ["r²SCAN single point with band energies (8 atoms, 360 k-points, bands at 108 k-points): 25 s on 4 vCPUs (AMD EPYC).", "r²SCAN single point with band energies, 4 runs (8 atoms, 360 k-points): from 9 s (bands at 270 k-points) to 16 s (bands at 320 k-points) on 16 vCPUs (AMD EPYC), summing to 51 s.", "BoltzTraP2, band interpolation and Boltzmann transport, 3 runs (8 atoms, 6 bands): from 5 s (108 irreducible k-points) to 7 s (270 irreducible k-points) on 4 vCPUs (AMD EPYC), summing to 18 s.", "Together these used 16 vCPU-minutes."]}}